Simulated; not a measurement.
{"formula": "C15H20O3", "space_group": "P2_1", "property": "relaxed structure and formation energy", "method": {"name": "r²SCAN+rVV10", "program": "dft", "known_error": "On molecular and organic crystals with hydrogen in our tests, none with a Hubbard U, it put 14 formation energies 0.1 eV per atom below their measured enthalpies, and made volumes 5% too small, on average. Its competing phases and elements may have used any of our builds. Put on one zero, their energies agreed within 0.13 meV per atom in nine of ten, but about one magnetic run in fifty ended in another state."}, "notes": ["The hull is built from a list of measured and predicted phases of these elements, in the same method. Most of those were relaxed by a learned potential and then loosely by DFT, which in a few left the potential's cell as it was.", "The formation energy leaves out zero-point energy, which matters with so much hydrogen.", "The cohesive energy is relative to free atoms, and not to free molecules.", "An organic compound can lie far above the hull and still keep, since its bonds change only over high barriers.", "The groups are judged by their atoms' distances, and leave out bonds to metals.", "A label such as C1 counts that element's sites, in the structure's order.", "The formation energy is relative to graphite, H₂ molecules and O₂ molecules.", "Our list of phases has no other structure of this formula, so none was compared.", "In a crystal of molecules, the gap in r²SCAN+rVV10 was typically 35 to 45% narrower than by G₀W₀ in our tests."], "structure": {"cell": {"a": 7.185, "b": 8.048, "c": 11.234, "beta": 95.8}, "sites": [["C", "2a", -0.0257, 0.0017, 0.2302], ["C", "2a", 0.1838, 0.0444, 0.2588], ["C", "2a", 0.2047, 0.2299, 0.2564], ["C", "2a", 0.2243, 0.5, 0.1473], ["C", "2a", 0.2197, 0.3143, 0.1545], ["C", "2a", 0.2182, 0.7095, 0.4783], ["C", "2a", 0.2253, 0.2184, 0.0447], ["C", "2a", 0.2329, 0.2467, 0.4703], ["C", "2a", 0.2473, 0.9752, 0.3807], ["C", "2a", 0.2562, 0.0537, 0.0448], ["C", "2a", 0.265, 0.9518, 0.9348], ["C", "2a", 0.2843, 0.0725, 0.479], ["C", "2a", 0.2988, 0.9669, 0.1634], ["C", "2a", 0.3617, 0.0171, 0.602], ["C", "2a", 0.4896, 0.4759, 0.8021], ["H", "2a", 0.0472, 0.3677, 0.7645], ["H", "2a", 0.074, 0.5455, 0.8595], ["H", "2a", 0.1089, 0.5603, 0.7056], ["H", "2a", 0.1112, 0.5459, 0.0829], ["H", "2a", 0.1367, 0.7794, 0.5375], ["H", "2a", 0.1392, 0.6029, 0.4416], ["H", "2a", 0.1518, 0.8598, 0.9255], ["H", "2a", 0.2109, 0.5584, 0.2333], ["H", "2a", 0.2038, 0.2856, 0.9605], ["H", "2a", 0.2544, 0.0287, 0.8545], ["H", "2a", 0.2513, -0.011, 0.6592], ["H", "2a", 0.2572, 0.8366, 0.1543], ["H", "2a", 0.3485, 0.6654, 0.526], ["H", "2a", 0.3555, 0.5426, 0.1156], ["H", "2a", 0.3955, 0.8804, 0.939], ["H", "2a", 0.4454, 0.1173, 0.6453], ["H", "2a", 0.4162, 0.4249, 0.8742], ["H", "2a", 0.4508, 0.9083, 0.5988], ["H", "2a", 0.4453, 0.4066, 0.7207], ["H", "2a", 0.4457, 0.6053, 0.7888], ["O", "2a", 0.1818, 0.3165, 0.3601], ["O", "2a", 0.2266, 0.3374, 0.5562], ["O", "2a", 0.2552, 0.8097, 0.377]], "relaxed_in": "r²SCAN+rVV10", "before_relaxation": {"source": "a measured one from the Crystallography Open Database", "space_group": "P2_1", "cell": {"a": 7.638, "b": 8.256, "c": 11.345, "beta": 95.77}, "sites": [["C", "2a", 0.0005, 0, 0.2298], ["C", "2a", 0.1945, 0.0511, 0.2597], ["C", "2a", 0.2075, 0.233, 0.2539], ["C", "2a", 0.2166, 0.4963, 0.1457], ["C", "2a", 0.218, 0.3147, 0.1536], ["C", "2a", 0.2198, 0.7288, 0.4745], ["C", "2a", 0.2299, 0.218, 0.0455], ["C", "2a", 0.2348, 0.2564, 0.4659], ["C", "2a", 0.2561, 0.9889, 0.3819], ["C", "2a", 0.267, 0.0613, 0.0478], ["C", "2a", 0.277, 0.9587, 0.9382], ["C", "2a", 0.2849, 0.0863, 0.4775], ["C", "2a", 0.3101, 0.9789, 0.1668], ["C", "2a", 0.3587, 0.0348, 0.6014], ["C", "2a", 0.4907, 0.497, 0.7974], ["H", "2a", 0.0082, 0.3841, 0.7678], ["H", "2a", 0.0409, 0.5378, 0.8481], ["H", "2a", 0.0699, 0.5464, 0.7134], ["H", "2a", 0.1245, 0.5303, 0.0872], ["H", "2a", 0.1385, 0.7887, 0.5168], ["H", "2a", 0.1632, 0.633, 0.4412], ["H", "2a", 0.186, 0.8781, 0.934], ["H", "2a", 0.1965, 0.5413, 0.2213], ["H", "2a", 0.2105, 0.2694, 0.9724], ["H", "2a", 0.2615, 0.0262, 0.8691], ["H", "2a", 0.2636, 0.0086, 0.6473], ["H", "2a", 0.2828, 0.8633, 0.1576], ["H", "2a", 0.3201, 0.6986, 0.5278], ["H", "2a", 0.3279, 0.5335, 0.1238], ["H", "2a", 0.3898, 0.9065, 0.942], ["H", "2a", 0.4267, 0.1218, 0.6388], ["H", "2a", 0.4267, 0.4474, 0.8564], ["H", "2a", 0.4325, 0.9414, 0.5962], ["H", "2a", 0.4604, 0.445, 0.7224], ["H", "2a", 0.461, 0.6099, 0.791], ["O", "2a", 0.1834, 0.3203, 0.357], ["O", "2a", 0.2275, 0.3467, 0.5495], ["O", "2a", 0.2755, 0.8266, 0.382]]}}, "values": {"formation_energy_eV_per_atom": -0.202, "energy_above_hull_meV_per_atom": 170, "cohesive_energy_eV_per_atom": 4.7, "band_gap_eV": 2.81, "gap_is_direct": false, "least_direct_gap_eV": 2.84, "density_g_per_cm3": 1.28, "volume_Å3_per_atom": 8.5, "magnetic_order": "none", "covalent_groups_of_non_metals_per_formula_unit": {"C15H20O3": 1}, "dimensions_of_bonding": 0, "is_polar": true, "nearest_neighbours_Å": {"C–H": 1.09, "C–O": 1.21, "C–C": 1.34}, "neighbours": {"C1, C4, C11, C14 and C15": "3 H at 1.09 to 1.10 Å and 1 C at 1.49 to 1.55 Å", "C2": "4 C (1 at 1.50, 1 at 1.51 and 2 at 1.55 Å)", "C3 and C9": "2 C at 1.35 to 1.51 Å and 1 O at 1.33 to 1.38 Å", "C5, C10 and C12": "3 C at 1.34 to 1.51 Å", "C6": "3 H at 1.09 Å and 1 O at 1.44 Å", "C7": "1 H at 1.09 Å and 2 C at 1.34 and 1.46 Å (C–C–C 123°)", "C8": "2 O at 1.21 and 1.37 Å and 1 C at 1.45 Å", "C13": "1 H at 1.09 Å and 3 C (1 at 1.51, 1 at 1.53 and 1 at 1.55 Å)", "H1, H2, H3, H4, H5, H6, H7, H8, H9, H10, H11, H12, H13, H14, H15, H16, H17, H18, H19 and H20": "1 C at 1.09 to 1.10 Å", "O1 and O3": "2 C at 1.33 to 1.44 Å (121° apart)", "O2": "1 C at 1.21 Å"}, "lowest_mixture_of_other_formulas": [{"formula": "CH4", "space_group": "I-43m", "share_of_atoms": 0.461, "formation_energy_eV_per_atom": -0.258, "structure_is_from": "the Materials Project"}, {"formula": "C", "share_of_atoms": 0.303}, {"formula": "H2O", "space_group": "R-3", "share_of_atoms": 0.237, "formation_energy_eV_per_atom": -1.067, "structure_is_from": "the Materials Project"}], "energy_above_that_mixture_meV_per_atom": 170}, "measured": ["Measured at 295 K: a = 7.638 Å, b = 8.256 Å, c = 11.345 Å and β = 95.77° (Jeffery et al., Organic letters, 2005; COD 1506490). The relaxed volume is 9.2% smaller. In the measured cell, the relaxed fractional coordinates put every atom but H within 0.22 Å of its measured place, and every H within 0.37 Å. A measured place of H is often rough, above all where it was found with X-rays, which hardly see H and put it too near the atom that it is bonded to."], "notes_on_the_results": {"notes": ["DFT reaches this structure both by itself and after a learned potential has taken the relaxation's first steps. No distortion of lower symmetry was looked for, except any that an order of spins or orbitals brings, so the crystal may be unstable against one.", "Its volume ends 9% smaller than in the measured structure from which it began. The calculation leaves out thermal and zero-point expansion.", "The strongest bonds, judged by their lengths, form separate C₁₅H₂₀O₃ groups, and the shortest contact between those is H–H at 2.20 Å. Between atoms other than H it is C–O at 3.12 Å.", "No moments survive from a start with parallel spins.", "The band gap is indirect, from the zone-boundary point k = (0.5, 0, −0.5) to Γ. The least direct gap lies at the zone-boundary point k = (0.5, 0, −0.5). Here k is in the reciprocal axes of the conventional cell."]}, "run_times": {"relaxation_and_ground_state": ["The learned potential PET-MAD, first guess at the structure, which DFT may not use (76 atoms): 74 s on 4 vCPUs (AMD EPYC).", "r²SCAN+rVV10 single point, 2 runs (76 atoms, 18 k-points, spin-polarised): 32 to 41 s each on 16 vCPUs (Intel Xeon).", "r²SCAN+rVV10 relaxation, 4 runs (76 atoms): from 15 s (12 k-points, 2 steps) to 44 s (18 k-points, 13 steps) on 16 vCPUs (Intel Xeon), summing to 2.2 min.", "r²SCAN+rVV10 single point with band energies, 3 runs (76 atoms, 18 k-points): from 25 s (bands at 11 k-points) to 45 s (bands at 22 k-points) on 16 vCPUs (Intel Xeon), summing to 1.8 min.", "Together these used 89 vCPU-minutes."]}}